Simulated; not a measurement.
{"formula": "Sr2RhAg2", "space_group": "C2/m", "property": "Bader charges", "method": {"name": "r²SCAN, with Bader's analysis of the density", "program": "our DFT code", "known_error": "In our tests on over 100 crystals, our DFT code's and VASP's mean charges of an element differed by 0.01 e in the median, and by about 0.3 e at most, in perchlorates, where our DFT code's match a calculation with all the electrons."}, "notes": ["Sites are numbered by element in the order of the structure's list, and are given only where an element's atoms differ by 0.05 e or more.", "A Bader charge is not an oxidation state: in a salt it's usually smaller, and in an alloy it also counts how the atoms share the space.", "Our own script averages the atoms' charges, and gives any maximum of the density on a bond between two like atoms of a non-metal or metalloid to those atoms.", "Electrons between the atoms, as in an electride, count as an atom's unless the density has a maximum there."], "structure": {"cell": {"a": 11.202, "b": 4.334, "c": 11.739, "beta": 112.54}, "sites": [["Sr", "4i", 0.0052, 0, 0.1609], ["Sr", "4i", 0.194, 0, 0.6284], ["Rh", "4i", 0.3108, 0, 0.1898], ["Ag", "4i", 0.307, 0, 0.9502], ["Ag", "4i", 0.4725, 0, 0.6069]], "relaxed_in": "r²SCAN", "starting_structure": "a calculated one from the Alexandria database"}, "values": {"mean_charges_e": {"Sr": 1.31, "Rh": -1.08, "Ag": -0.77}, "charges_of_unlike_sites_e": {"Sr1": 1.33, "Sr2": 1.28, "Ag1": -0.53, "Ag2": -1.01}, "mean_basin_volumes_Å3": {"Sr": 21.2, "Rh": 27.6, "Ag": 30.8}}, "ground_state": {"method": "r²SCAN", "program": "our DFT code", "energy_above_hull_meV_per_atom": 81, "magnetic_order": "none"}, "run_times": {"this_property": ["Our DFT code, r²SCAN single point with Bader charges (10 atoms, 400 k-points): 33 s on 16 vCPUs (Intel Xeon)."]}}